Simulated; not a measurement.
{"property": "core-level binding energies and their shifts (XPS)", "surface": "bare monoclinic HfO₂(001)", "species": "XeF2 (xenon difluoride), after a reaction on the surface. It is split into Xe (bonded to the surface's Hf) and 2 × F (bonded to the surface's Hf). Within the adsorbate 2 Xe–F bonds opened. Within the slab 1 Hf–O bond opened and 1 Hf–O and 1 O–O bonds formed.", "structure_from": "r²SCAN+rVV10 in our DFT code relaxed it, after a search with a learned potential. That search was for the whole adsorbate and met this product on the way, so other products may lie lower, and the barrier to it wasn't calculated. In that functional it lies at -4.75 eV from the clean slab and the free adsorbate.", "series": ["Core levels of the products of the adsorption of fluorinating gases on bare monoclinic HfO₂(001), changing the gas", "Core levels of the products of the adsorption of XeF2 on monoclinic HfO₂(001), changing how the surface is ended"], "slab": "The slab was cut from the bulk crystal, with 4 trilayers, of which the lowest is held. Its back is bare and relaxed. Here its cell has 64 O, 32 Hf, Xe and 2 F in all, on 1.06 nm², which makes 0.95 of the added species per nm². The clean face is metastable, as a rearranged form of a slab of 96 atoms lies about 0.4 eV lower in r²SCAN+rVV10.", "definition": "A binding energy is the energy that takes one electron out of that atom's core shell, with the other electrons relaxed and the nuclei held, as in the main line of an X-ray photoelectron spectrum (XPS). It counts from the clean face's vacuum level, with the substrate's own lines held where they are on the clean face, as spectra are aligned in practice. A measured spectrum counts from the sample's Fermi level, and so lies several eV lower, so it's the distances between the lines here, the substrate's included, that compare with one. A shift is this line less the other, so that a positive one is a higher binding energy. Its initial-state part is the change in the depth of the shell's Kohn–Sham level without a hole, and its final-state part is the rest, which is negative where the hole is better screened. Satellites, multiplets and vibrations are left out.", "method": "Plane-wave PAW DFT in VASP 6.6.1, in r²SCAN, HSE06 and PBEsol, all on that one structure, with a cutoff of 450 eV, real-space projectors, Gaussian smearing of 0.05 eV, the Γ point, and the Coulomb kernel cut off across the vacuum. The PAW files are O, Hf_sv_GW, Xe_GW and F. Each energy is the difference of two self-consistent total energies, with and without the hole (ΔSCF). The hole is spherical and has no spin, and the rest of the core is frozen. The runs have no spin. The electron leaves the slab. Our own classical correction turns the thin slab, with a hole in every cell, into a thick solid with one hole. It treats the hole as a charge in a layered dielectric (after Komsa and Pasquarello, Phys. Rev. Lett. 110, 095505, 2013), whose permittivity is the slab's own answer to a field in r²SCAN. With a hole the bands' fillings are held, with few or no empty bands, so VASP's warnings of too few bands and of their order are expected. The energy is minimised until a step gains under 3 meV, or for at most 16 steps (twice, if those still gain over 30), in PBEsol from the ground state's orbitals, and then in each other functional from the last one's. That aims at the state which grows out of the ground state, though where the hole pulls an empty level down, electrons can drift into it. Charges are Bader's, from critic2, and count the hole's own. They're only a rough guide to a shift, since a hole makes its atom's basin swell, and the border between two atoms of one element moves easily. So a species' gain of Bader electrons overstates what the hole draws from the slab, most of all where its atom is bonded to the surface. A bond here is a distance within about 0.4 Å of the sum of two covalent radii.", "scale": "The calculation gives only differences, so each functional is made to match one measured line of each element, which no shift depends on: Xe 3d5/2 at 676.7 eV in Xe gas (as given by Schippers et al., 2014); F 1s at 694.31 eV in HF gas (as given by Beach, 1985); Hf 4f7/2 at 14.2 eV from the Fermi level in hafnium (as given by the X-Ray Data Booklet), with HSE06 made to match r²SCAN on HfCl4 gas instead; O 1s at 539.9 eV in H2O gas (as given by Ozaki et al., 2016). ", "known_errors": "Our lab check was on OH, water and small molecules on oxides, half of them on TiO₂. r²SCAN missed 14 measured shifts between two lines of one element in one sample by 0.30 eV on average, or 11% of their mean size (HSE06 by 0.31 eV and PBEsol by 0.29 eV), and by 1.1 at most, and had the right sign in 14 of the 14 of 0.2 eV or more. It missed 4 distances between lines of unlike elements by 0.34 eV on average, or 0.16% (HSE06 by 0.26 eV and PBEsol by 0.53 eV), and by 0.5 at most. That met our own marks. It had no case like this one, with such a species on this sort of substrate, so these values' errors may be larger. A transition metal's own line in a compound is less sure: r²SCAN missed 6 measured shifts of Ti, Cr, Fe and Co between gases by 0.45 eV on average, or 18% (HSE06 by 0.30 eV). The scale of Hf is set in a metallic crystal, and carries over to other materials less well. On such scales r²SCAN's binding energies of gases were off from measurements by -0.1 to +0.1 eV for Sn, -1.2 to -0.3 eV for Ti, -1.1 to -0.3 eV for Cr, +0.3 to +0.4 eV for Fe and +0.2 to +0.9 eV for Co (at most 0.3%), and no other element was tested. A distance between such a line and another element's has that error too, and shifts between like compounds should be surer. On the molecules by which we chose the PAW files, r²SCAN's shifts differed on average from those of all-electron PySCF, whose whole core relaxes, by 0.04 eV for Xe (1%; 2 molecules; 0.05 eV in the final-state part alone), 0.03 eV for F (3%; 8 molecules; 0.01 eV in the final-state part alone), 0.04 eV for Hf (2%; 3 molecules; 0.25 eV in the final-state part alone) and 0.03 eV for O (2%; 8 molecules; 0.05 eV in the final-state part alone). In tests on a few insulators and semiconductors, a line moved by 0.03 eV on average and 0.16 at most with the holes twice as far apart, at the same coverage (21 holes, in PBEsol); by 0.03 eV on average and 0.10 at most with a thicker slab (9 holes, in PBEsol); by 0.01 eV on average and 0.08 at most with a finer k-mesh (15 holes, in PBEsol); by 0.03 eV on average and 0.13 at most with a cutoff of 600 eV and exact projectors (9 holes, in r²SCAN). Between our thin slabs of one compound, the distance of the substrate's own lines from each other varies by up to about 0.4 eV (0.7 in SrTiO₃). No shift of a surface species from a free molecule was checked against measurements, and such a one also has the error of the face's vacuum level. The lines are for this coverage, and include the field of the species in the other cells. In three PBEsol tests outside metals, a quarter of the coverage moved a line by 0.14 to 0.37 eV, or 14 to 27% of the species' change to the vacuum level. A line also depends on its structure: bonds 0.02 Å shorter moved one molecule's Hf 4f by 0.22 eV.", "not_calculated": "The lines of 2 further sorts of atom in or beside the species.", "substrate": {"about": "Its own lines are of a hole on one atom near the clean slab's middle, which is only 5 Å under its outermost atoms, moved by their initial-state shifts to the mean of that element's atoms there.", "binding_energy_eV": {"Hf 4f7/2": {"r²SCAN": 22.11, "HSE06": 22.1, "PBEsol": 21.76}, "O 1s": {"r²SCAN": 536.05, "HSE06": 536.04, "PBEsol": 536.18}}, "standard_deviation_of_those_atoms'_levels_in_r²SCAN_eV": {"Hf": 0.02, "O": 0.19}, "electronic_permittivity_in_the_slab's_middle_in_r²SCAN": 4.2, "change_of_the_vacuum_level_from_the_clean_face's_in_r²SCAN_eV": 0.23}, "lines": [{"line": "Xe 3d5/2", "atom": "Xe1", "which_is": "Xe, bonded to Hf of the surface", "atoms_like_it_with_itself": 1, "bond_lengths_ang": {"surface Hf": [3.47]}, "height_over_the_clean_face's_outermost_heavy_atom_ang": 2.0, "binding_energy_eV": {"r²SCAN": 675.68, "HSE06": 675.66, "PBEsol": 675.64}, "shifts": [{"from": "free XeF2's Xe bonded to 2 F", "eV": {"r²SCAN": -3.93, "HSE06": -4.17, "PBEsol": -3.84}, "initial-state_part_in_r²SCAN_eV": -2.76, "final-state_part_in_r²SCAN_eV": -1.17}], "in_r²SCAN": {"bader_charge_without_and_with_the_hole_e": [0.05, 0.95], "species'_gain_of_bader_electrons_with_the_hole": 0.12, "correction_for_the_hole's_images_already_included_eV": 3.41}}, {"line": "F 1s", "atom": "F2", "which_is": "F, bonded to 2 Hf of the surface", "atoms_like_it_with_itself": 2, "bond_lengths_ang": {"surface Hf": [2.1, 2.16]}, "height_over_the_clean_face's_outermost_heavy_atom_ang": 0.2, "binding_energy_eV": {"r²SCAN": 690.35, "HSE06": 690.28, "PBEsol": 690.34}, "shifts": [{"from": "free XeF2's F bonded to Xe", "eV": {"r²SCAN": -1.0, "HSE06": -0.94, "PBEsol": -1.12}, "initial-state_part_in_r²SCAN_eV": -0.06, "final-state_part_in_r²SCAN_eV": -0.94}], "in_r²SCAN": {"bader_charge_without_and_with_the_hole_e": [-0.76, -0.01], "species'_gain_of_bader_electrons_with_the_hole": 0.23, "correction_for_the_hole's_images_already_included_eV": 3.0}}, {"line": "Hf 4f7/2", "atom": "Hf3", "which_is": "surface Hf bonded to 5 O, and to F and Xe of the species", "atoms_like_it_with_itself": 1, "bond_lengths_ang": {"O": [1.95, 2.02, 2.07, 2.29, 2.33], "species F": [2.06], "species Xe": [3.47]}, "height_over_the_clean_face's_outermost_heavy_atom_ang": -1.0, "binding_energy_eV": {"r²SCAN": 22.36, "HSE06": 22.37, "PBEsol": 21.99}, "shifts": [{"from": "the substrate's own line", "eV": {"r²SCAN": 0.24, "HSE06": 0.27, "PBEsol": 0.23}, "initial-state_part_in_r²SCAN_eV": 0.06, "final-state_part_in_r²SCAN_eV": 0.18}], "in_r²SCAN": {"bader_charge_without_and_with_the_hole_e": [2.62, 2.77], "correction_for_the_hole's_images_already_included_eV": 2.88}}, {"line": "O 1s", "atom": "O4", "which_is": "surface O bonded to 4 Hf", "atoms_like_it_with_itself": 1, "bond_lengths_ang": {"Hf": [2.07, 2.15, 2.29, 2.42]}, "height_over_the_clean_face's_outermost_heavy_atom_ang": -2.7, "binding_energy_eV": {"r²SCAN": 536.11, "HSE06": 536.12, "PBEsol": 536.23}, "shifts": [{"from": "the substrate's own line", "eV": {"r²SCAN": 0.06, "HSE06": 0.08, "PBEsol": 0.04}, "initial-state_part_in_r²SCAN_eV": 0.06, "final-state_part_in_r²SCAN_eV": 0.0}], "in_r²SCAN": {"bader_charge_without_and_with_the_hole_e": [-1.35, -0.82], "correction_for_the_hole's_images_already_included_eV": 2.76}}, {"line": "Hf 4f7/2", "atom": "Hf5", "which_is": "surface Hf bonded to 6 O, and to F of the species", "atoms_like_it_with_itself": 1, "bond_lengths_ang": {"O": [1.96, 2.05, 2.07, 2.16, 2.2, 2.5], "species F": [2.1]}, "height_over_the_clean_face's_outermost_heavy_atom_ang": -1.2, "binding_energy_eV": {"r²SCAN": 22.1, "HSE06": 22.11, "PBEsol": 21.74}, "shifts": [{"from": "the substrate's own line", "eV": {"r²SCAN": -0.01, "HSE06": 0.01, "PBEsol": -0.01}, "initial-state_part_in_r²SCAN_eV": -0.21, "final-state_part_in_r²SCAN_eV": 0.2}], "in_r²SCAN": {"bader_charge_without_and_with_the_hole_e": [2.63, 2.78], "correction_for_the_hole's_images_already_included_eV": 2.84}}, {"line": "Hf 4f7/2", "atom": "Hf6", "which_is": "surface Hf bonded to 5 O, and to F of the species", "atoms_like_it_with_itself": 2, "bond_lengths_ang": {"O": [1.98, 2.06, 2.1, 2.11, 2.25], "species F": [2.16]}, "height_over_the_clean_face's_outermost_heavy_atom_ang": -0.9, "binding_energy_eV": {"r²SCAN": 21.94, "HSE06": 21.93, "PBEsol": 21.61}, "shifts": [{"from": "the substrate's own line", "eV": {"r²SCAN": -0.17, "HSE06": -0.17, "PBEsol": -0.14}, "initial-state_part_in_r²SCAN_eV": -0.38, "final-state_part_in_r²SCAN_eV": 0.21}], "in_r²SCAN": {"bader_charge_without_and_with_the_hole_e": [2.64, 2.79], "range_of_the_like_atoms'_initial-state_shifts_from_this_one_eV": [0.0, 0.09], "correction_for_the_hole's_images_already_included_eV": 2.87}}], "agreement_of_the_functionals": {"shifts_whose_sign_they_agree_on": 4, "shifts_whose_sign_they_disagree_on": 0, "other_shifts_within_0.1_eV_of_zero_in_one_or_more": 2, "their_mean_span": "0.11 eV, or 12% of the shifts' mean size"}, "clean_face's_top_atoms'_binding_energies_in_r²SCAN_eV": ["O bonded to 2 Hf, 0.3 Å deep: 535.15", "Hf bonded to 5 O, 0.9 Å deep: 22.14", "Hf bonded to 6 O, 1.1 Å deep: 21.97", "O bonded to 3 Hf, 1.7 Å deep: 536.33", "O bonded to 4 Hf, 2.0 Å deep: 536.36", "O bonded to 4 Hf, 2.6 Å deep: 536.13"], "structure": {"about": "In Å, with z along the outward normal. The atoms with lines are numbered, and the rest of the species and the slab's nearest atoms follow.", "cell_ang": [[10.179, 0.0, 0.0], [0.0, 10.368, 0.0], [0.0, 0.0, 22.0]], "atoms": ["Xe1 0.00 0.00 0.00", "F2 -1.80 2.40 -1.72", "Hf3 -0.13 -1.75 -3.00", "O4 1.04 -2.75 -4.70", "Hf5 -3.13 1.57 -3.11", "Hf6 -0.77 3.93 -2.84", "F -1.55 -2.46 -1.69", "O 1.35 -2.61 -2.05", "O -4.41 2.70 -2.14", "O -2.00 5.25 -2.04", "O 0.56 0.03 -3.63", "O -4.58 0.20 -3.58", "O 0.56 5.32 -3.57", "Hf 2.47 -1.68 -5.75", "O -3.91 2.32 -4.88", "O -1.48 -2.77 -4.18", "O 0.90 2.78 -2.32", "O -1.49 2.47 -4.19", "Hf -0.32 -4.25 -5.41", "O -1.94 -0.28 -3.07", "Hf -3.03 -3.60 -2.90", "O -1.73 4.94 -4.61", "Hf 2.23 -4.07 -3.05", "O -1.93 -0.11 -4.53", "O 3.57 -2.74 -4.03", "O 0.91 -0.42 -6.27", "O 1.63 -2.52 -7.52", "O -4.43 -2.39 -2.13", "O -1.07 -2.80 -6.75", "O 0.96 -5.57 -6.25", "Hf -5.41 0.95 -5.41"]}, "run_times": ["the ground state of a slab in VASP, in PBEsol and then r²SCAN and then HSE06, with its answer to a field (99 atoms): 2,150 s on 16 vCPUs (AMD EPYC).", "a core hole of a slab in VASP, in PBEsol and then r²SCAN and then HSE06, 6 runs (99 atoms): 960 to 2,087 s each on 16 vCPUs (AMD EPYC, Intel Xeon)."]}